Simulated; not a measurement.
{"formula": "GaGe4V20S40", "space_group": "I-4", "property": "magnetic ordering temperature, exchange couplings and magnons", "method": {"name": "r²SCAN linear response, with a classical Monte Carlo", "program": "The DFT code and UppASD 6.0.2"}, "notes": ["These values belong to the calculated collinear order, which may well not be the real one, and another order would have others.", "The spins are turned slightly, with all the electrons free to relax, and the energy is mapped on E = −Σ J e·e over pairs of unit vectors, so a positive J favours parallel spins.", "The model leaves out anisotropy, which can hold a collinear order against a small gain.", "The Curie–Weiss temperature is much rougher than an ordering temperature, and can have the wrong sign where couplings compete.", "A coupling's neighbours are the number of such pairs that an atom of its first site has, on average.", "An element's sites are numbered as they come in the structure.", "The remaining notes are on the crystal's structure and ground state.", "r²SCAN can choose the wrong magnetic order, or give one to a crystal that really has none."], "caution": "Some of these results are doubtful; see the notes after them.", "values": {"curie_temperature_K": null, "mean_field_temperature_K": null, "curie_weiss_temperature_K": 328, "model_keeps_the_order": false, "magnon_bandwidth_meV": null, "mean_spins_with_what_they_induce_μB": {"V1": 1.61, "V2": 1.25, "V3": 1.5, "V4": 1.54, "V5": 1.58}, "chief_couplings": [{"pair": "V2–V2", "distance_Å": 2.88, "neighbours": 3, "spins": "parallel", "J_meV": 54.3}, {"pair": "V4–V5", "distance_Å": 2.94, "neighbours": 1, "spins": "parallel", "J_meV": 87.0}, {"pair": "V1–V3", "distance_Å": 2.94, "neighbours": 1, "spins": "parallel", "J_meV": 86.6}, {"pair": "V3–V5", "distance_Å": 2.99, "neighbours": 1, "spins": "opposed", "J_meV": -20.8}, {"pair": "V3–V4", "distance_Å": 3.0, "neighbours": 1, "spins": "opposed", "J_meV": -6.7}, {"pair": "V1–V5", "distance_Å": 3.02, "neighbours": 1, "spins": "opposed", "J_meV": -22.8}, {"pair": "V1–V4", "distance_Å": 3.02, "neighbours": 1, "spins": "opposed", "J_meV": -16.3}, {"pair": "V3–V3", "distance_Å": 3.96, "neighbours": 3, "spins": "parallel", "J_meV": 3.3}, {"pair": "V2–V5", "distance_Å": 4.0, "neighbours": 1, "spins": "parallel", "J_meV": 4.5}]}, "structure": {"cell": {"a": 15.483, "c": 9.738}, "sites": [["Ga", "2a", 0, 0, 0], ["Ge", "8g", 0.0982, 0.2995, 0.5001], ["V", "8g", 0.0108, 0.2576, 0.1074], ["V", "8g", 0.0418, 0.9171, 0.395], ["V", "8g", 0.0546, 0.3848, 0.8941], ["V", "8g", 0.1448, 0.2129, 0.8934], ["V", "8g", 0.1594, 0.6871, 0.394], ["S", "8g", 0.0019, 0.7508, 0.8744], ["S", "8g", 0.0089, 0.7557, 0.3679], ["S", "8g", 0.0454, 0.4071, 0.6341], ["S", "8g", 0.0487, 0.4001, 0.1265], ["S", "8g", 0.0516, 0.8979, 0.6288], ["S", "8g", 0.0544, 0.8924, 0.1389], ["S", "8g", 0.1478, 0.7053, 0.1338], ["S", "8g", 0.1509, 0.7004, 0.6275], ["S", "8g", 0.152, 0.1915, 0.6322], ["S", "8g", 0.1507, 0.1985, 0.1255]], "relaxed_in": "r²SCAN", "starting_structure": "a calculated one from the Materials Project"}, "ground_state": {"method": "r²SCAN", "program": "dft", "energy_above_hull_meV_per_atom": 3, "magnetic_order": "ferrimagnetic", "kind_of_order_is_decided_in_this_method": false}, "notes_on_the_results": {"notes": ["In this calculation it is an insulator, with a gap of 0.35 eV. That is judged on a k-mesh, between whose points so narrow a gap may close.", "All of one atom's couplings add up to: V1 +119, V2 +167, V3 +123, V4 +114, V5 +142 meV. In such a sum each counts as positive where it favours this order. The model fades them out between 7 and 14 Å, and each sum is of the faded ones, though the chief couplings are given whole. In the model, parallel spins lie 21 meV per spin above this order, with the structure held.", "Cooled in UppASD, the model ends in a spiral or canted state, 1.2 meV per spin below this order. That gain is 1.7% of the cooled state's energy. In that state the V1–V5 pairs at 3.93 Å that are opposed in this order have a mean cosine of +1.00, and the V1–V2 pairs at 3.98 Å that are opposed in this order have a mean cosine of +0.59.", "In a classical Monte Carlo (UppASD) the cooled state orders at 53 K, against 634 K in mean field. Since that state isn't the collinear order that was calculated, neither of its temperatures is given as a value. Many other orders have almost the same energy, and the order in which the simulated sample began may only be frozen in, so the Monte Carlo's figure is an upper bound. In a ferrimagnet the Curie–Weiss temperature describes only the susceptibility far above the transition, and says little about the transition itself.", "The response is on a k-mesh of 45 points, with a smearing of 0.05 eV.", "With the same couplings, quantum spins that all had one S would have mean-field and Curie–Weiss temperatures (S + 1)/S times as large as these classical ones. But the model's moments differ in size, and if the real spins do too, no such factor holds.", "The remaining notes are on the crystal's structure and ground state.", "The magnetic order is undecided, since the lowest states are too close to rank with confidence.", "Without a U, the gap in r²SCAN of a compound with moments on an open d shell can be several times too narrow."]}, "run_times": {"this_property": ["r²SCAN single point (65 atoms, 3×3×3 k-mesh, spin-polarised, light settings): 33 s on 16 vCPUs (AMD EPYC).", "r²SCAN single point with exchange couplings (65 atoms, 45 k-points, spin-polarised): 44 min on 60 vCPUs (Intel Xeon).", "UppASD, classical Heisenberg Monte Carlo temperature scan with the model's ground state (20 spins and 2,040 couplings per cell, supercells of some thousands of spins): 6.2 min on 2 vCPUs (AMD EPYC).", "Together these used 44 vCPU-hours."]}}